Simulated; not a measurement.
{"formula": "La5B2N6", "space_group": "C2/m", "property": "electron–phonon coupling and superconductivity", "method": {"name": "Harmonic phonons and their coupling to the electrons by linear response in r²SCAN, without spin–orbit coupling, and then the isotropic Eliashberg equations, with an assumed μ* of 0.13, the conventional value (arXiv:cond-mat/9604124), which we take at the phonons' root mean square energy", "program": "dft", "known_error": "In our tests on 39 superconductors it gave 0.3 to 5.5 times the measured transition temperature, and typically 1.3 times, on 20 its λ was typically 1.5 times the value inferred from experiment, and a few metals that hardly superconduct, or don't, got transitions of up to 12 K."}, "notes": ["The mesh of phonons stands for a supercell 11 Å wide. The electrons' smearing of 0.4 eV, with which the phonons were calculated, can hide a weak charge-density wave. For the sums over the Fermi surface, the phonons and their coupling were interpolated onto a much denser mesh.", "A transition temperature of zero means that none was found down to 0.1 K."], "caution": "Some of these results are doubtful; see the notes after them.", "structure": {"cell": {"a": 12.561, "b": 3.699, "c": 9.051, "beta": 105.55}, "sites": [["La", "2a", 0, 0, 0], ["La", "4i", 0.3083, 0, 0.1816], ["La", "4i", 0.3751, 0, 0.6257], ["B", "4i", 0.0546, 0, 0.5888], ["N", "4i", 0.0258, 0, 0.7363], ["N", "4i", 0.1707, 0, 0.5824], ["N", "4i", 0.3438, 0, 0.922]], "relaxed_in": "r²SCAN", "starting_structure": "a measured one from the Crystallography Open Database"}, "values": {"electron_phonon_coupling_lambda": 0.24, "lambda_by_the_element_that_moves": {"La": 0.1, "B": 0.03, "N": 0.1}, "three_lowest_branches_share_of_lambda_percent": 8, "most_strongly_coupled_share_of_the_zone_that_gives_half_of_lambda_percent": 25, "superconducting_temperature_K": 0.0, "superconducting_temperature_at_other_mu_star_K": {"0.10": 0, "0.16": 0}, "superconducting_temperature_anisotropic_K": 0.0, "sommerfeld_coefficient_with_phonon_enhancement_mJ_per_K2_per_mol_of_formula_units": 3.5, "states_of_both_spins_at_fermi_level_per_eV_per_atom": 0.09, "plasma_energy_eV": 1.9, "root_mean_square_fermi_speed_1e6_m_per_s": 0.49, "coupling_weighted_logarithmic_mean_phonon_energy_meV": 29, "coupling_weighted_root_mean_square_phonon_energy_meV": 48, "lambda_times_mean_square_phonon_energy_meV2": 540, "phonon_energy_below_which_half_of_lambda_lies_meV": 29, "highest_phonon_energy_meV": 130}, "ground_state": {"method": "r²SCAN", "program": "dft", "energy_above_hull_meV_per_atom": 0, "magnetic_order": "none"}, "notes_on_the_results": {"notes": ["With an eighth of the points on the mesh for the Fermi surface, λ comes out within 1%. The full mesh's density of states is within 3% of the converged one. The phonons' own mesh wasn't refined. The phonons were calculated directly at none of the wavevectors that would double the primitive cell, so an instability there could be missed."]}, "run_times": {"this_property": ["r²SCAN single point (13 atoms, 48 k-points): 13 s on 4 vCPUs (Intel Xeon).", "r²SCAN single point (13 atoms, 480 k-points): 12 s on 16 vCPUs (AMD EPYC).", "r²SCAN relaxation (13 atoms, 200 k-points, 5 steps): 19 s on 16 vCPUs (Intel Xeon).", "r²SCAN DFPT electron–phonon coupling with its ground state, Boltzmann resistivity and Eliashberg equations (13 atoms, 243 k-points, 9-point q-mesh, 4,608-point fine k- and q-mesh): 2.2 h on 60 vCPUs (Intel Xeon).", "Together these used 131 vCPU-hours."]}}